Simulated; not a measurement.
{"formula": "Fe3P", "space_group": "I-4", "property": "the elastic constants, and the bulk, shear and Young's moduli", "method": {"name": "small strains, starting from the crystal as relaxed in LAK", "program": "VASP 6.6.1", "run_in": "LAK", "as_run": ["VASP strained the relaxed crystal, in LAK."], "in_general": "The cell is strained slightly along each independent direction, its atoms are relaxed, and the elastic constants are read from the stresses, in the ground state's own method and magnetic order. The moduli are Hill's means for a dense polycrystal at 0 K. They say how a perfect crystal gives at first, and nothing of when it yields or breaks. Our DFT code, VASP or ABINIT gives the forces and stresses, and our own scripts fit the constants to them. Outside our DFT code they also relax the atoms, and they correct VASP's stress for its cutoff."}, "notes": ["VASP strained the relaxed crystal, in LAK."], "values": {"bulk_modulus_in_GPa": null, "shear_modulus_in_GPa": null, "Young's_modulus_in_GPa": null}, "structure": {"cell": {"a": 9.259, "c": 4.713}, "sites": [["Fe", "8g", 0.0414, 0.1419, 0.2401], ["Fe", "8g", 0.0801, 0.6065, 0.0144], ["Fe", "8g", 0.1603, 0.7189, 0.4926], ["P", "8g", 0.0543, 0.2066, 0.744]], "relaxed_in": "LAK", "starting_structure": "a calculated one from the Materials Project"}, "notes_on_the_results": {"notes": ["Stiffness: no result. A strained cell's calculation didn't finish."]}, "run_times": {"this_calculation": ["The learned potential PET-OMat, finite-difference Hessian to precondition DFT's relaxation (16 atoms): 17 s on 4 vCPUs (AMD EPYC).", "VASP, LAK relaxation in a fixed cell for the elastic constants, unfinished (16 atoms, 10×10×10 k-mesh, spin-polarised): 10 h on 32 vCPUs (AMD EPYC).", "Together these used 320 vCPU-hours."]}}